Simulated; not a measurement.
{"formula": "BiGaTeO6", "space_group": "P312", "property": "doping limits", "method": {"name": "r²SCAN supercells of the charged native defects, at one k-point, corrected for their size, and set against HSE06's band edges", "program": "VASP 6.6.1, with our DFT code for the band edges and the permittivity, and pydefect 0.10.1 for the correction", "known_error": "Where two crystals' limits differed by 0.75 eV or more, the one with the lower value had reached the higher measured carrier density in 26 of 26 p-type pairs, mostly against three oxides, and 36 of 47 n-type ones, and in wide gaps the limits can be too hopeful by 0.7 eV or more."}, "notes": ["The limits are from vacancies of Bi, Ga, Te and O; the vacancy of a whole TeO₆ ion; interstitial Bi, Ga, Te and O; the antisites O on Ga, O on Bi, O on Te, Ga on O, Bi on O, Bi on Ga, Te on O, Te on Ga, Te on Bi, Ga on Bi, Ga on Te and Bi on Te. Net charges are in brackets, with any spin. With its electrons paired, each is taken at its usual charges, or, if it has none, at growing charges of both signs, up to one that is too great for it, and beyond 4 only as far as its ions' full charges lead. Unpaired electrons are tried where one of those states has a level for them. A listed state needn't be the defect's stable one anywhere in the gap, and at a high charge may include carriers that the host traps beside it. No molecular ion was calculated as an interstitial. The supercell has 72 atoms, and its images lie 10.0 Å apart. There, at one mean-value k-point, away from Γ, VASP relaxed 151 defect structures with PBEsol, and then, with r²SCAN, each defect's best at each charge that it held. A relaxation stops, often at its first step in the second functional, once it is predicted to gain under 4 meV more in the first or 8 meV in the second, and that gain is counted. One that runs out of steps may have up to 50 meV left. The size correction (after Kumagai and Oba) uses a static permittivity of 22 to 29 by axis.", "A limit is the Fermi level at which the first of these native defects costs nothing, and says nothing of whether a dopant dissolves or is shallow.", "The remaining notes are on the crystal's structure and ground state.", "With spin–orbit coupling a gap in r²SCAN is usually too narrow, so it needn't be nearer the real one than the gap without."], "caution": "Some of these results are doubtful; see the notes after them.", "structure": {"cell": {"a": 5.163, "c": 5.01}, "sites": [["Bi", "1a", 0, 0, 0], ["Ga", "1d", "1/3", "2/3", 0.5], ["Te", "1f", "2/3", "1/3", 0.5], ["O", "6l", 0.3741, 0.0073, 0.2854]], "relaxed_in": "r²SCAN", "starting_structure": "a calculated one from the Open Quantum Materials Database"}, "values": {"host_band_gap_eV": 3.58, "p_type_limit_above_valence_band_eV": 0.87, "n_type_limit_below_conduction_band_eV": 1.18, "growth_for_these_limits": "the best for each doping"}, "ground_state": {"method": "r²SCAN", "program": "our DFT code", "energy_above_hull_meV_per_atom": 0, "magnetic_order": "none"}, "notes_on_the_results": {"notes": ["Aligned by the mean electrostatic potential, HSE06's valence-band top lies 0.50 eV below r²SCAN's, and its conduction-band bottom 0.27 eV above r²SCAN's, whose gap is 2.81 eV with the supercell's settings. These values leave out spin–orbit coupling, which narrows the ground state's gap by 0.53 eV. The chemical potentials are bounded by the crystal's competing phases, calculated in our DFT code with r²SCAN at 0 K, and by O₂ at 1000 K and 1 bar, with free energies from CODATA and the NIST-JANAF tables. Any lower form of its own formula is ignored.", "p-type limit: 0.87 eV, counted from the valence-band top into the gap. With the Fermi level there, Te on Ga (3+) costs nothing. This is in the growth that favours p-type doping most, with chemical potentials, counted from the elements at 0 K, of −1.72 eV for Bi, −3.57 eV for Ga, −1.50 eV for Te and −1.10 eV for O, in equilibrium with O₂ gas at 1000 K and 1 bar, solid Ga₂O₃ from the Materials Project and solid Bi₂Ga₄O₉ from the Materials Project.", "In that growth, with the Fermi level at the valence-band top, the formation energies, in the order in which the donors would pin it, are −2.61 eV for Te on Ga (3+), −1.63 eV for interstitial Ga (3+), −2.30 eV for the TeO₆ vacancy (6+), −0.74 eV for the O vacancy (2+), −1.29 eV for Ga on O (5+), −1.52 eV for interstitial Te (6+), −0.72 eV for interstitial Bi (3+), −0.99 eV for Bi on O (5+), −0.38 eV for Te on Ga (2+, spin 1/2), −1.07 eV for Te on O (6+), −0.31 eV for Bi on Ga (2+), −0.71 eV for interstitial Te (5+, spin 1/2), −0.54 eV for interstitial Te (4+), −0.24 eV for Ga on O (4+, spin 1/2), −0.29 eV for Te on O (5+, spin 1/2), 0.03 eV for Bi on O (4+, spin 1/2), 0.27 eV for Te on O (4+), 0.52 eV for Ga on O (3+), 0.71 eV for Bi on O (3+), 1.78 eV for interstitial Bi (5+), 1.26 eV for interstitial Te (3+, spin 1/2), 1.79 eV for interstitial Bi (4+, spin 1/2), 0.95 eV for interstitial Ga (2+, spin 1/2), 0.65 eV for the O vacancy (+, spin 1/2), 2.00 eV for Te on O (3+, spin 1/2), 0.83 eV for Te on Bi (+), 2.00 eV for interstitial Bi (2+, spin 1/2), 1.11 eV for Bi on Ga (+, spin 1/2), 1.11 eV for Te on Ga (+), 2.83 eV for Bi on O (2+, spin 1/2), 2.85 eV for Ga on O (2+, spin 1/2), 3.15 eV for Te on O (2+), 10.93 eV for O on Te (4+), 2.86 eV for interstitial Ga (+), 11.08 eV for O on Te (3+, spin 1/2), 4.73 eV for Ga on O (+), 5.03 eV for Bi on O (+), 5.52 eV for Te on O (+, spin 1/2), 11.92 eV for O on Te (2+, spin 1), 8.05 eV for O on Ga (+) and 12.30 eV for O on Te (+, spin 1/2). Where a defect costs more at a greater charge, by these energies it never takes that charge with the Fermi level in the gap. Te on Ga (3+) has 6 O at 1.93 Å, where Ga had 6 O at 1.98 Å.", "n-type limit: 1.18 eV, counted from the conduction-band bottom into the gap. With the Fermi level there, the Ga vacancy (3−) and Ga on Te (3−) cost nothing. This is in the growth that favours n-type doping most, with chemical potentials, counted from the elements at 0 K, of −1.87 eV for Bi, −3.66 eV for Ga, −0.83 eV for Te and −1.17 eV for O, in equilibrium with solid TeO₂ from the Materials Project and solid Bi₂Te₃O₈(TeO₃) from the Materials Project.", "In that growth, with the Fermi level at the conduction-band bottom, the formation energies, in the order in which the acceptors would pin it, are −3.54 eV for the Ga vacancy (3−), −3.54 eV for Ga on Te (3−), −4.17 eV for Ga on Te (5−), −4.13 eV for O on Ga (5−), −2.26 eV for the Bi vacancy (3−), −3.41 eV for the Te vacancy (6−), −1.75 eV for O on Ga (4−, spin 1/2), −1.29 eV for Bi on Te (3−), −3.12 eV for O on Te (8−), −1.85 eV for O on Te (6−), −0.64 eV for interstitial O (3−, spin 1/2), −1.32 eV for O on Te (7−, spin 1/2), −0.32 eV for interstitial O (2−), −0.61 eV for the Te vacancy (5−, spin 1/2), −0.23 eV for Bi on Te (2−, spin 1/2), −0.53 eV for O on Bi (5−), −0.51 eV for O on Te (5−, spin 1/2), −0.01 eV for O on Ga (3−), 0.50 eV for O on Bi (4−, spin 1/2), 0.79 eV for Ga on Bi (3−, spin 1/2), 1.74 eV for O on Te (4−), 1.58 eV for O on Bi (3−, spin 1), 1.08 eV for Ga on Bi (2−), 0.81 eV for Bi on Te (−), 1.90 eV for O on Ga (2−, spin 1/2), 3.78 eV for O on Te (3−, spin 1/2), 2.52 eV for O on Bi (2−, spin 1/2), 3.89 eV for Ga on O (3−), 2.18 eV for Ga on Bi (−, spin 1/2), 4.44 eV for Te on O (2−), 5.06 eV for Ga on O (2−, spin 1/2), 6.57 eV for O on Te (2−), 4.18 eV for O on Ga (−), 5.35 eV for Te on O (−, spin 1/2), 5.46 eV for O on Bi (−), 5.51 eV for Ga on O (−), 6.52 eV for Bi on O (−) and 9.66 eV for O on Te (−, spin 1/2). Where a defect costs more at a greater charge, by these energies it never takes that charge with the Fermi level in the gap. For Bi on O (3−) and Te on O (4−) there is only a rough estimate from PBEsol, by which each would pin the Fermi level later. Around the Ga vacancy (3−), its 6 nearest O (at first 1.98 Å away) move about 0.15 Å outwards.", "HSE06 often falls short in a gap this wide. DD-RSH-CAM, a hybrid whose exact exchange follows the crystal's screening in r²SCAN, puts the band edges 4.4 eV apart, by our DFT code and without spin–orbit coupling. In oxides that is often 0.5 eV or more too wide. With its edges in place of HSE06's, the same defects would give a p-type limit of 1.41 eV and an n-type limit of 1.49 eV. In our tests on four oxides and nitrides, published n-type limits lay within about 0.2 eV of DD-RSH-CAM's, and three p-type ones between the two hybrids'.", "O on Ga (3+), O on Ga (2+), O on Bi (+), Te on O (8+), Te on O (7+), Te on Bi (3+), Te on Bi (2+), the Ga vacancy (2−) and Ga on Te (2−) are left out, since each doesn't hold that charge here, and takes electrons from the valence band or from distant atoms. Ga on Te (4−) is left out, since it doesn't hold that charge here, and gives electrons to the conduction band or to distant atoms. Whether a defect holds a charge was tested only in PBEsol or r²SCAN, so a state that is left out might be held with the Fermi level between r²SCAN's band edge and HSE06's. A hole or an electron in a wide orbital that is made of a band's own states is taken to move with that band's edge from r²SCAN to HSE06. The formation energies above include that change, which is 1.00 eV for O on Ga (+), 1.50 eV for O on Te (2+, spin 1), 1.00 eV for O on Te (4+), 1.00 eV for O on Te (3+, spin 1/2), 1.50 eV for O on Te (+, spin 1/2), 0.50 eV for the Te vacancy (5−, spin 1/2) and 0.50 eV for O on Te (−, spin 1/2).", "The remaining notes are on the crystal's structure and ground state.", "Without spin–orbit coupling, a wide gap in r²SCAN of an oxide of Bi is typically within about 10% of the measured edge of absorption."]}, "run_times": {"this_property": ["Our DFT code, r²SCAN single point (9 atoms, 96 k-points): 7 s on 4 vCPUs (AMD EPYC).", "Our DFT code, HSE06 single point with band energies (9 atoms, 96 k-points, bands at 3 k-points): 39 s on 16 vCPUs (AMD EPYC).", "Our DFT code, r²SCAN single point with band energies (9 atoms, 6×6×6 k-mesh, bands at 4 k-points): 10 s on 4 vCPUs (AMD EPYC).", "Our DFT code, r²SCAN DFPT Γ-point phonons, permittivity and Born charges with their ground state (9 atoms, 96 k-points, further k-points of its own for the field's response): 17 s on 16 vCPUs (AMD EPYC).", "pydefect, finite-size charge corrections, 236 runs: 2 to 5 s each on 4 vCPUs, summing to 10 min.", "Our DFT code, r²SCAN DFPT permittivity and Born charges with their ground state (9 atoms, 96 k-points, further k-points of its own for the field's response): 29 s on 4 vCPUs (AMD EPYC).", "Our DFT code, RPA@r²SCAN dielectric matrix at one q-point with its ground state (9 atoms, 2×2×2 k-mesh, 1,038 empty bands, 150 eV screening cutoff): 14 s on 16 vCPUs (AMD EPYC).", "Our DFT code, DD-RSH-CAM single point (9 atoms, 96 k-points): 28 s on 16 vCPUs (AMD EPYC).", "Our DFT code, DD-RSH-CAM's screened stand-in single point with band energies (9 atoms, 96 k-points, bands at 3 k-points): 50 s on 16 vCPUs (AMD EPYC).", "Its runs, timed or not, include those on the perfect crystal, and any on an element, but not those behind its hull of competing phases."]}}